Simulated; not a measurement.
{"formula": "Ba2LaNpO6", "space_group": "P2_1/c", "property": "band gap", "method": {"name": "HSE06, without phonons or spin–orbit coupling", "program": "dft", "known_error": "We have no test on such magnets, and in our tests on four magnetic dioxides of actinides HSE06 missed the measured gap by 0.3 eV on average."}, "notes": ["Whether the gap is direct is judged in the zone of the magnetic cell, which is twice as large as the crystal's primitive cell and folds its bands.", "Spin–orbit coupling, which is left out, splits a partly filled f shell, and may change this gap markedly.", "The remaining notes are on the crystal's structure and ground state.", "A partly filled 5f shell has several states in r²SCAN, and a calculation can end in one that is up to 0.1 eV per atom above the lowest, with another gap and another ranking of the magnetic orders.", "The ground state's moments on neptunium are the spins alone, without the orbital moments that spin–orbit coupling brings. The real moments on neptunium, and their order, may be quite different, or they may vanish.", "r²SCAN puts the filled 5f levels of neptunium too high and the empty ones too low, so the real gap may be much wider than r²SCAN's, as it was by 1.5 to 2 eV in our tests of three dioxides.", "r²SCAN can choose the wrong magnetic order, or give one to a crystal that really has none."], "caution": "The crystal's structure or ground state is in some doubt; see the notes after the results.", "values": {"band_gap_eV": 3.15, "gap_type": "direct", "least_direct_gap_eV": 3.15, "band_gap_with_spin_orbit_eV": null}, "structure": {"cell": {"a": 6.279, "b": 6.281, "c": 10.821, "beta": 124.98}, "sites": [["Ba", "4e", 0.2558, 0.0289, 0.7501], ["La", "2a", 0, 0, 0], ["Np", "2d", 0.5, 0, 0.5], ["O", "4e", 0.1791, 0.0246, 0.2643], ["O", "4e", 0.27, 0.6983, 0.0411], ["O", "4e", 0.3476, 0.2276, 0.0466]], "relaxed_in": "r²SCAN", "starting_structure": "a calculated one from the Alexandria database"}, "ground_state": {"method": "r²SCAN", "program": "dft", "energy_above_hull_meV_per_atom": 0, "band_gap_eV": 1.11, "band_gap_with_spin_orbit_eV": 0.94, "magnetic_order": "antiferromagnetic"}, "notes_on_the_results": {"notes": ["HSE06 with spin–orbit coupling isn't set up here for magnets. The change that the coupling makes in r²SCAN would leave a gap of 2.98 eV, but what it does to this partly filled shell there needn't hold in HSE06.", "The remaining notes are on the crystal's structure and ground state.", "The ground state's band edges weren't searched for again with spin–orbit coupling, so its gap with that may be too wide."]}, "run_times": {"this_property": ["HSE06 single point with band energies, 2 runs (40 atoms, 12 k-points, bands at 7 k-points, spin-polarised): 36 to 42 min each on 32 vCPUs (Intel Xeon).", "PBEsol+U single point, 2 runs (40 atoms, 9 k-points, spin-polarised): 48 to 87 s each on 4 vCPUs (Intel Xeon).", "PBEsol+U search for the lowest filling of the orbitals (40 atoms, 9 k-points, spin-polarised, light settings): 2.2 min on 16 vCPUs (AMD EPYC).", "Together these used 42 vCPU-hours."]}}